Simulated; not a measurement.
{"material": "amorphous Ca₀.₆Er₀.₄O₁.₀₃N₀.₁₁ on 4H-SiC", "family": "amorphous insulators on GaN and silicon carbide", "design": {"channel": "4H-SiC", "host": "Ca", "guest": "Er", "share": 0.4, "nitrogen": 0.1}, "what": "one cell of amorphous Ca₀.₆Er₀.₄O₁.₀₃N₀.₁₁", "formula": "Ca30Er20N6O51", "method": "Quenched from the melt with the learned potential PET-MAD, which also gave the vibrations, and relaxed with its cell in r²SCAN (our DFT code). The gap with vibrations is from one snapshot, so its difference from the gap at rest is noisy. A gap is at Γ. It passes over one filled level for every 20 anions, and up to as many empty ones that are spread over fewer than ten atoms. The optical permittivity is from r²SCAN in VASP.", "check_against_measurements": {"summary": "Barriers for holes were compared with 18 photoemission values from three groups, mostly of simple oxides on GaN. A change of insulator within one group's values was 0.63 eV off, against 1.03 eV for predicting no change, but among the metal oxides alone it was hardly better than predicting no change. Barriers for electrons failed the same check (1.6 eV off, no better than no change), and oxynitrides, the interface's own dipole and the other properties are unchecked.", "properties": {"barrier for holes": {"bar": "missed, with an error in a change of 0.63 eV, where 0.5 was allowed and predicting no change gives 1.03", "least_change_taken_as_resolved": "0.65 eV"}}, "failed": {"barrier for electrons": "an error in a change of 1.63 eV, against a bar of 0.50 and 1.60 for predicting no change"}}, "known_limit": "Against 12 measured cases on GaN and SiC, ten of this method's conduction edges were within about 0.8 eV, as often high as low. MgO's was about 3 eV too low, and that of an oxide of Al and Ti 1.5 eV too high. So a change in the barrier for electrons between insulators was no better than predicting none. Where our DFT code holds a lanthanide's 4f shell in the core, it uses pslibrary's PAW files with an added f projector. That projector was set by agreement with VASP, so a repeat in VASP isn't wholly independent.", "caveats": ["The learned potential treated Er as Y. DFT has Er with its 4f shell in the core, so the edges leave out any 4f levels.", "By our own rule, a cell is partly crystallised if its cations' strongest Bragg peak is over half a perfect crystal's. Glassy ones have 0.15 to 0.4 of it, and some lie between.", "The hybrid's gaps of these glasses can miss those of real films by about 2 eV either way. Silica's is 9.9 eV against a measured 8.9 (Afanas'ev and Stesmans, 2000), and MgO's barriers on GaN are 2.3 eV for holes and 0.1 for electrons, against a measured 1.2 and 2.8 (Supardan and colleagues, 2019)."], "quench_ps": 13.8, "partly_crystallised": false, "density_g_cm3": 5.243, "optical_permittivity_zz": 3.623, "gap_ev": {"r2scan": 2.313, "hse06": 3.105, "dielectric_dependent_pbe0": 4.017, "dielectric_dependent_pbe0_with_vibrations": 3.639}, "cations": {"Ca": {"anions_around": 5.1, "median_bond_angstrom": 2.349}, "Er": {"anions_around": 5.6, "median_bond_angstrom": 2.241}}, "largest_force_left_ev_angstrom": 0.036, "structure_from_learned_potential": {"lattice_angstrom": [[12.202, 0.0, 0.0], [0.0, 12.202, 0.0], [0.0, 0.0, 12.202]], "sites_fractional": [["O", 0.2664, 0.4508, 0.5836], ["Er", 0.7741, 0.3653, 0.5469], ["O", 0.4884, 0.5753, 0.6547], ["O", 0.2569, 0.0646, 0.521], ["N", 0.6267, 0.2502, 0.5274], ["O", 0.7594, 0.9777, 0.6007], ["Ca", 0.385, 0.3511, 0.8354], ["Ca", 0.091, 0.4224, 0.6367], ["Ca", 0.4595, 0.7294, 0.7768], ["Ca", 0.5899, 0.3453, 0.0204], ["Ca", 0.8651, 0.8463, 0.5146], ["Ca", 0.7951, 0.2828, 0.17], ["Ca", 0.8246, 0.1534, 0.9346], ["N", 0.6497, 0.0748, 0.8432], ["O", 0.0642, 0.6273, 0.1921], ["O", 0.5798, 0.6784, 0.3086], ["Ca", 0.9443, 0.6726, 0.8205], ["O", 0.8418, 0.9051, 0.3316], ["Er", 0.597, 0.8851, 0.5617], ["Ca", 0.2075, 0.5392, 0.1162], ["O", 0.2178, 0.2662, 0.8328], ["O", 0.7688, 0.3252, 0.9906], ["Er", 0.067, 0.3341, 0.8883], ["Ca", 0.4668, 0.1408, 0.5065], ["Er", 0.7546, 0.934, 0.7857], ["O", 0.8403, 0.5637, 0.9391], ["O", 0.1908, 0.5888, 0.3911], ["Er", 0.7291, 0.1067, 0.4718], ["N", 0.4505, 0.7798, 0.4999], ["Er", 0.8314, 0.4131, 0.8422], ["Er", 0.5676, 0.6295, 0.4856], ["Ca", 0.572, 0.3425, 0.35], ["O", 0.1654, 0.9732, 0.9903], ["Ca", 0.1882, 0.9862, 0.1656], ["O", 0.0098, 0.473, 0.7966], ["O", 0.9318, 0.7219, 0.6446], ["O", 0.0807, 0.7968, 0.8415], ["O", 0.3338, 0.4421, 0.1975], ["Ca", 0.7297, 0.7001, 0.9923], ["Er", 0.1171, 0.967, 0.4355], ["Er", 0.4917, 0.9914, 0.8068], ["N", 0.2426, 0.17, 0.1557], ["Er", 0.2397, 0.8784, 0.8617], ["Ca", 0.9408, 0.7591, 0.2512], ["Er", 0.0209, 0.5151, 0.3546], ["O", 0.8654, 0.2028, 0.5398], ["Er", 0.2042, 0.7465, 0.3101], ["O", 0.4146, 0.2462, 0.6775], ["Ca", 0.268, 0.1378, 0.9616], ["O", 0.9088, 0.0268, 0.8196], ["O", 0.0128, 0.967, 0.578], ["Ca", 0.2792, 0.4198, 0.386], ["O", 0.2857, 0.7837, 0.7017], ["O", 0.6954, 0.4876, 0.4462], ["Ca", 0.8379, 0.6027, 0.55], ["N", 0.0791, 0.4125, 0.0512], ["O", 0.905, 0.6481, 0.3867], ["O", 0.9538, 0.4341, 0.5074], ["O", 0.114, 0.3527, 0.3296], ["O", 0.452, 0.4992, 0.4112], ["O", 0.5709, 0.2315, 0.1821], ["Ca", 0.0193, 0.2558, 0.453], ["O", 0.4094, 0.8594, 0.9101], ["O", 0.297, 0.0361, 0.7944], ["O", 0.3975, 0.2575, 0.3689], ["Er", 0.2539, 0.1666, 0.6779], ["O", 0.1841, 0.8064, 0.4887], ["Ca", 0.7419, 0.5518, 0.2784], ["Ca", 0.7002, 0.8054, 0.271], ["Ca", 0.9868, 0.9199, 0.9408], ["Er", 0.4636, 0.5615, 0.2408], ["O", 0.8336, 0.815, 0.9004], ["O", 0.7593, 0.472, 0.6902], ["Ca", 0.4553, 0.8509, 0.3185], ["Er", 0.3907, 0.2753, 0.1637], ["O", 0.7046, 0.7434, 0.5169], ["Ca", 0.6123, 0.5425, 0.7854], ["O", 0.5922, 0.852, 0.7434], ["Ca", 0.6014, 0.2265, 0.7323], ["O", 0.0767, 0.879, 0.2713], ["O", 0.9175, 0.2578, 0.8086], ["O", 0.3457, 0.7059, 0.1914], ["Ca", 0.4453, 0.4063, 0.5825], ["Er", 0.3316, 0.8959, 0.5681], ["O", 0.5803, 0.0044, 0.4081], ["Ca", 0.2651, 0.1368, 0.3448], ["O", 0.8016, 0.6843, 0.1589], ["N", 0.9405, 0.1505, 0.1063], ["Er", 0.9401, 0.5292, 0.0901], ["O", 0.5562, 0.659, 0.9289], ["O", 0.0661, 0.1136, 0.3377], ["Er", 0.9506, 0.12, 0.6745], ["O", 0.4682, 0.0019, 0.6283], ["Ca", 0.3007, 0.6344, 0.5524], ["O", 0.569, 0.3788, 0.8329], ["O", 0.8882, 0.4365, 0.2307], ["O", 0.0912, 0.2286, 0.6246], ["Ca", 0.6128, 0.0627, 0.2258], ["Ca", 0.0864, 0.8074, 0.6554], ["Ca", 0.4753, 0.7792, 0.0545], ["O", 0.7741, 0.1446, 0.2997], ["O", 0.5708, 0.8883, 0.1711], ["O", 0.4116, 0.2676, 0.9887], ["Er", 0.0843, 0.2648, 0.1711], ["O", 0.2895, 0.9377, 0.3223], ["O", 0.5993, 0.4581, 0.1919], ["Er", 0.919, 0.05, 0.2544]]}, "structure_after_r2scan": {"lattice_angstrom": [[12.45, -0.007, 0.071], [-0.007, 11.701, -0.855], [0.071, -0.855, 11.907]], "sites_fractional": [["O", 0.2379, 0.4642, 0.5515], ["Er", 0.7745, 0.37, 0.5291], ["O", 0.5121, 0.5698, 0.6443], ["O", 0.2843, 0.055, 0.518], ["N", 0.6272, 0.2483, 0.5074], ["O", 0.7624, 0.0163, 0.6292], ["Ca", 0.4267, 0.289, 0.8273], ["Ca", 0.0811, 0.4591, 0.6338], ["Ca", 0.4724, 0.7371, 0.759], ["Ca", 0.6315, 0.286, 0.0023], ["Ca", 0.8534, 0.8745, 0.5067], ["Ca", 0.8289, 0.2756, 0.216], ["Ca", 0.8706, 0.1681, 0.9597], ["N", 0.6919, 0.0781, 0.9198], ["O", 0.0452, 0.6312, 0.1857], ["O", 0.5529, 0.6724, 0.2984], ["Ca", 0.9158, 0.6753, 0.8279], ["O", 0.812, 0.9413, 0.3266], ["Er", 0.5991, 0.9096, 0.5818], ["Ca", 0.1854, 0.5193, 0.1221], ["O", 0.2411, 0.2497, 0.8493], ["O", 0.8019, 0.342, 0.04], ["Er", 0.089, 0.345, 0.8712], ["Ca", 0.4656, 0.1433, 0.5259], ["Er", 0.7752, 0.9235, 0.797], ["O", 0.8153, 0.5588, 0.9343], ["O", 0.1898, 0.5844, 0.3476], ["Er", 0.7007, 0.1052, 0.3924], ["N", 0.4581, 0.7977, 0.5295], ["Er", 0.8444, 0.4071, 0.8079], ["Er", 0.5588, 0.6349, 0.4819], ["Ca", 0.5707, 0.3356, 0.3503], ["O", 0.1629, 0.9587, 0.987], ["Ca", 0.1715, 0.983, 0.1642], ["O", 0.0064, 0.4849, 0.8043], ["O", 0.8732, 0.7828, 0.6802], ["O", 0.0656, 0.7832, 0.8372], ["O", 0.3172, 0.4147, 0.1714], ["Ca", 0.7071, 0.7128, 0.0103], ["Er", 0.1355, 0.9702, 0.4401], ["Er", 0.5282, 0.0178, 0.862], ["N", 0.255, 0.1593, 0.1463], ["Er", 0.2286, 0.8455, 0.8487], ["Ca", 0.9207, 0.7591, 0.2529], ["Er", 0.0091, 0.5314, 0.3511], ["O", 0.8205, 0.27, 0.6599], ["Er", 0.1868, 0.7437, 0.2834], ["O", 0.3701, 0.2676, 0.6511], ["Ca", 0.2749, 0.0987, 0.9488], ["O", 0.9352, 0.0157, 0.8087], ["O", 0.0031, 0.9931, 0.5543], ["Ca", 0.2612, 0.4081, 0.3604], ["O", 0.2934, 0.7502, 0.6965], ["O", 0.6858, 0.4913, 0.43], ["Ca", 0.8214, 0.6312, 0.5488], ["N", 0.0606, 0.385, 0.048], ["O", 0.9351, 0.6982, 0.4206], ["O", 0.9486, 0.4556, 0.5036], ["O", 0.091, 0.3579, 0.3123], ["O", 0.4254, 0.5168, 0.4049], ["O", 0.6743, 0.1716, 0.236], ["Ca", 0.0258, 0.2715, 0.4518], ["O", 0.3985, 0.8939, 0.9081], ["O", 0.2218, 0.9912, 0.7468], ["O", 0.4057, 0.2582, 0.3435], ["Er", 0.229, 0.1686, 0.6742], ["O", 0.2053, 0.8119, 0.478], ["Ca", 0.7023, 0.5333, 0.2486], ["Ca", 0.6745, 0.8118, 0.2879], ["Ca", 0.9877, 0.9323, 0.9636], ["Er", 0.4349, 0.5481, 0.2294], ["O", 0.8245, 0.8381, 0.9423], ["O", 0.7756, 0.5054, 0.6816], ["Ca", 0.442, 0.8487, 0.3446], ["Er", 0.4014, 0.2596, 0.15], ["O", 0.6958, 0.7651, 0.4928], ["Ca", 0.617, 0.5245, 0.7858], ["O", 0.6079, 0.8693, 0.7577], ["Ca", 0.6623, 0.1897, 0.6946], ["O", 0.0563, 0.8882, 0.2796], ["O", 0.9469, 0.2572, 0.8339], ["O", 0.3247, 0.6791, 0.1693], ["Ca", 0.412, 0.4201, 0.5705], ["Er", 0.3193, 0.8951, 0.6025], ["O", 0.5686, 0.984, 0.418], ["Ca", 0.2919, 0.1176, 0.3322], ["O", 0.7771, 0.6745, 0.1738], ["N", 0.9523, 0.1129, 0.1283], ["Er", 0.9083, 0.4962, 0.0792], ["O", 0.5429, 0.6638, 0.9161], ["O", 0.1059, 0.1159, 0.3475], ["Er", 0.9296, 0.1331, 0.6782], ["O", 0.5059, 0.0661, 0.6924], ["Ca", 0.2858, 0.641, 0.5187], ["O", 0.6043, 0.3435, 0.8294], ["O", 0.8742, 0.4633, 0.2482], ["O", 0.0815, 0.2488, 0.6362], ["Ca", 0.704, 0.0079, 0.095], ["Ca", 0.0326, 0.8723, 0.6888], ["Ca", 0.4522, 0.783, 0.0451], ["O", 0.8634, 0.2012, 0.3911], ["O", 0.5991, 0.8612, 0.1284], ["O", 0.4523, 0.1829, 0.9712], ["Er", 0.0961, 0.2477, 0.1556], ["O", 0.2813, 0.9177, 0.2909], ["O", 0.5513, 0.4063, 0.1745], ["Er", 0.9465, 0.049, 0.2896]]}, "run_times": ["r²SCAN and HSE06 on the channel's crystal in our DFT code (8 atoms): 8 s on 16 vCPUs (Intel Xeon).", "melt, quench and vibrations of the glass with PET-MAD, 6 runs (107 atoms): 1,813 to 2,863 s each on 4 vCPUs (AMD EPYC).", "r²SCAN relaxation of the glass in our DFT code, 6 runs (107 atoms): 202 to 1,010 s each on 16 vCPUs (Intel Xeon).", "levels of the glass in our DFT code, once with HSE06 and twice with dielectric-dependent PBE0, 6 runs (107 atoms): 439 to 686 s each on 16 vCPUs (AMD EPYC, Intel Xeon).", "melt and quench of the insulator on the channel with PET-MAD, 10 runs (276 atoms): 507 to 1,521 s each on 16 vCPUs (AMD EPYC, Intel Xeon).", "r²SCAN relaxation of the stack in our DFT code, 10 runs (372 atoms): 309 to 930 s each on 16 vCPUs (AMD EPYC, Intel Xeon)."]}